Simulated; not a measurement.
{"material": "amorphous In₀.₈Hf₀.₂O₁.₆ on GaN", "family": "amorphous insulators on GaN and silicon carbide", "design": {"channel": "GaN", "host": "In", "guest": "Hf", "share": 0.2, "nitrogen": 0}, "what": "one periodic stack of amorphous In₀.₈Hf₀.₂O₁.₆ and GaN(0001), with two interfaces", "formula": "Ga120Hf9In36H18N120O81", "method": "Quenched from the melt with the learned potential PET-MAD, and partly relaxed in r²SCAN with the channel's inner planes held. The barriers use this stack's line-up, HSE06 edges for the channel, and dielectric-dependent PBE0 edges for the vibrating glass. The channel is two mirrored halves, whose backs are capped with hydrogen and face each other across a gap.", "check_against_measurements": {"summary": "Barriers for holes were compared with 18 photoemission values from three groups, mostly of simple oxides on GaN. A change of insulator within one group's values was 0.63 eV off, against 1.03 eV for predicting no change, but among the metal oxides alone it was hardly better than predicting no change. Barriers for electrons failed the same check (1.6 eV off, no better than no change), and oxynitrides, the interface's own dipole and the other properties are unchecked.", "properties": {"barrier for holes": {"bar": "missed, with an error in a change of 0.63 eV, where 0.5 was allowed and predicting no change gives 1.03", "least_change_taken_as_resolved": "0.65 eV"}}, "failed": {"barrier for electrons": "an error in a change of 1.63 eV, against a bar of 0.50 and 1.60 for predicting no change"}}, "known_limit": "Against 12 measured cases on GaN and SiC, ten of this method's conduction edges were within about 0.8 eV, as often high as low. MgO's was about 3 eV too low, and that of an oxide of Al and Ti 1.5 eV too high. So a change in the barrier for electrons between insulators was no better than predicting none.", "caveats": ["By our own rule, a cell is partly crystallised if its cations' strongest Bragg peak is over half a perfect crystal's. Glassy ones have 0.15 to 0.4 of it, and some lie between.", "The hybrid's gaps of these glasses can miss those of real films by about 2 eV either way. Silica's is 9.9 eV against a measured 8.9 (Afanas'ev and Stesmans, 2000), and MgO's barriers on GaN are 2.3 eV for holes and 0.1 for electrons, against a measured 1.2 and 2.8 (Supardan and colleagues, 2019)."], "quench_ps": 13.8, "partly_crystallised": false, "strongest_bragg_peak_of_the_cations": 0.384, "barriers_ev": {"electrons": -1.022, "holes": 1.056}, "r2scan_gap_at_one_k_point_ev": 1.407, "largest_force_left_ev_angstrom": 0.102, "structure_from_learned_potential": {"lattice_angstrom": [[9.567, 5.524, 0.0], [-9.567, 5.524, 0.0], [0.0, 0.0, 47.295]], "sites_fractional": [["Ga", 0.9996, 0.5044, 0.5939], ["Ga", 0.1673, 0.8366, 0.5944], ["Ga", 0.9997, 0.0025, 0.5932], ["Ga", 0.1672, 0.3386, 0.5933], ["Ga", 0.3294, 0.6707, 0.5944], ["Ga", 0.3352, 0.1693, 0.593], ["Ga", 0.4989, 0.5027, 0.5924], ["Ga", 0.6657, 0.8346, 0.5926], ["Ga", 0.5024, 0.0036, 0.5943], ["Ga", 0.6673, 0.3374, 0.5938], ["Ga", 0.8332, 0.6694, 0.5943], ["Ga", 0.8365, 0.1704, 0.5939], ["N", 0.1647, 0.6706, 0.5797], ["N", 0.3348, 0.0027, 0.58], ["N", 0.1677, 0.1695, 0.5802], ["N", 0.3329, 0.5044, 0.5796], ["N", 0.4994, 0.8365, 0.5798], ["N", 0.5004, 0.3358, 0.5795], ["N", 0.6669, 0.6681, 0.5795], ["N", 0.8334, 0.0026, 0.5798], ["N", 0.6696, 0.1711, 0.5804], ["N", 0.832, 0.5026, 0.5798], ["N", 0.0002, 0.8365, 0.58], ["N", 0.0001, 0.3368, 0.5797], ["Ga", 0.1665, 0.6672, 0.5388], ["Ga", 0.3335, 0.9999, 0.5389], ["Ga", 0.1669, 0.1671, 0.5387], ["Ga", 0.3331, 0.5009, 0.5386], ["Ga", 0.4995, 0.8336, 0.5388], ["Ga", 0.5003, 0.3336, 0.5385], ["Ga", 0.6672, 0.6668, 0.5385], ["Ga", 0.8334, 0.0005, 0.5386], ["Ga", 0.6671, 0.1672, 0.539], ["Ga", 0.8333, 0.5004, 0.5388], ["Ga", 0.0002, 0.8334, 0.5389], ["Ga", 0.9999, 0.3339, 0.5387], ["N", 0.0, 0.5, 0.5248], ["N", 0.1667, 0.8333, 0.5248], ["N", 0.0, 0.0, 0.5248], ["N", 0.1667, 0.3333, 0.5248], ["N", 0.3333, 0.6667, 0.5248], ["N", 0.3333, 0.1667, 0.5248], ["N", 0.5, 0.5, 0.5248], ["N", 0.6667, 0.8333, 0.5248], ["N", 0.5, 0.0, 0.5248], ["N", 0.6667, 0.3333, 0.5248], ["N", 0.8333, 0.6667, 0.5248], ["N", 0.8333, 0.1667, 0.5248], ["Ga", 0.0, 0.5, 0.4834], ["Ga", 0.1667, 0.8333, 0.4834], ["Ga", 0.0, 0.0, 0.4834], ["Ga", 0.1667, 0.3333, 0.4834], ["Ga", 0.3333, 0.6667, 0.4834], ["Ga", 0.3333, 0.1667, 0.4834], ["Ga", 0.5, 0.5, 0.4834], ["Ga", 0.6667, 0.8333, 0.4834], ["Ga", 0.5, 0.0, 0.4834], ["Ga", 0.6667, 0.3333, 0.4834], ["Ga", 0.8333, 0.6667, 0.4834], ["Ga", 0.8333, 0.1667, 0.4834], ["N", 0.1667, 0.6667, 0.4699], ["N", 0.3333, 1.0, 0.4699], ["N", 0.1667, 0.1667, 0.4699], ["N", 0.3333, 0.5, 0.4699], ["N", 0.5, 0.8333, 0.4699], ["N", 0.5, 0.3333, 0.4699], ["N", 0.6667, 0.6667, 0.4699], ["N", 0.8333, 1.0, 0.4699], ["N", 0.6667, 0.1667, 0.4699], ["N", 0.8333, 0.5, 0.4699], ["N", 0.0, 0.8333, 0.4699], ["N", 1.0, 0.3333, 0.4699], ["Ga", 0.1667, 0.6667, 0.4285], ["Ga", 0.3333, 1.0, 0.4285], ["Ga", 0.1667, 0.1667, 0.4285], ["Ga", 0.3333, 0.5, 0.4285], ["Ga", 0.5, 0.8333, 0.4285], ["Ga", 0.5, 0.3333, 0.4285], ["Ga", 0.6667, 0.6667, 0.4285], ["Ga", 0.8333, 1.0, 0.4285], ["Ga", 0.6667, 0.1667, 0.4285], ["Ga", 0.8333, 0.5, 0.4285], ["Ga", 0.0, 0.8333, 0.4285], ["Ga", 1.0, 0.3333, 0.4285], ["N", 0.0, 0.5, 0.415], ["N", 0.1667, 0.8333, 0.415], ["N", 0.0, 0.0, 0.415], ["N", 0.1667, 0.3333, 0.415], ["N", 0.3333, 0.6667, 0.415], ["N", 0.3333, 0.1667, 0.415], ["N", 0.5, 0.5, 0.415], ["N", 0.6667, 0.8333, 0.415], ["N", 0.5, 0.0, 0.415], ["N", 0.6667, 0.3333, 0.415], ["N", 0.8333, 0.6667, 0.415], ["N", 0.8333, 0.1667, 0.415], ["Ga", 0.0, 0.5, 0.3736], ["Ga", 0.1667, 0.8333, 0.3736], ["Ga", 0.0, 0.0, 0.3736], ["Ga", 0.1667, 0.3333, 0.3736], ["Ga", 0.3333, 0.6667, 0.3736], ["Ga", 0.3333, 0.1667, 0.3736], ["Ga", 0.5, 0.5, 0.3736], ["Ga", 0.6667, 0.8333, 0.3736], ["Ga", 0.5, 0.0, 0.3736], ["Ga", 0.6667, 0.3333, 0.3736], ["Ga", 0.8333, 0.6667, 0.3736], ["Ga", 0.8333, 0.1667, 0.3736], ["N", 0.1667, 0.6667, 0.3601], ["N", 0.3333, 1.0, 0.3601], ["N", 0.1667, 0.1667, 0.3601], ["N", 0.3333, 0.5, 0.3601], ["N", 0.5, 0.8333, 0.3601], ["N", 0.5, 0.3333, 0.3601], ["N", 0.6667, 0.6667, 0.3601], ["N", 0.8333, 1.0, 0.3601], ["N", 0.6667, 0.1667, 0.3601], ["N", 0.8333, 0.5, 0.3601], ["N", 0.0, 0.8333, 0.3601], ["N", 1.0, 0.3333, 0.3601], ["H", 0.3333, 1.0, 0.3385], ["H", 0.1667, 0.1667, 0.3385], ["H", 0.3333, 0.5, 0.3385], ["H", 0.5, 0.8333, 0.3385], ["H", 0.6667, 0.6667, 0.3385], ["H", 0.6667, 0.1667, 0.3385], ["H", 0.8333, 0.5, 0.3385], ["H", 0.0, 0.8333, 0.3385], ["H", 1.0, 0.3333, 0.3385], ["Ga", 0.9981, 0.502, 0.0017], ["Ga", 0.167, 0.832, 0.0001], ["Ga", 0.0055, 0.001, 0.999], ["Ga", 0.1676, 0.3358, 0.9994], ["Ga", 0.3302, 0.6638, 0.9997], ["Ga", 0.3324, 0.1688, 0.9989], ["Ga", 0.5041, 0.503, 0.9989], ["Ga", 0.6656, 0.8315, 0.9991], ["Ga", 0.499, 0.9973, 0.0008], ["Ga", 0.6633, 0.3314, 0.0009], ["Ga", 0.8375, 0.6696, 0.9995], ["Ga", 0.8335, 0.167, 0.0071], ["N", 0.1664, 0.6656, 0.0144], ["N", 0.3342, 0.0025, 0.0131], ["N", 0.1673, 0.1693, 0.0132], ["N", 0.3359, 0.5007, 0.0134], ["N", 0.4993, 0.831, 0.0134], ["N", 0.4986, 0.3341, 0.0137], ["N", 0.6701, 0.6685, 0.0132], ["N", 0.8348, 0.9992, 0.0125], ["N", 0.6657, 0.1652, 0.0146], ["N", 0.8297, 0.4997, 0.0138], ["N", 0.0003, 0.8338, 0.0142], ["N", 0.0004, 0.3342, 0.0142], ["Ga", 0.1675, 0.6673, 0.0551], ["Ga", 0.3329, 0.0006, 0.0545], ["Ga", 0.1671, 0.1671, 0.0544], ["Ga", 0.3344, 0.5004, 0.0544], ["Ga", 0.4998, 0.8325, 0.0546], ["Ga", 0.4991, 0.3336, 0.0546], ["Ga", 0.6671, 0.6663, 0.0544], ["Ga", 0.8337, 0.9976, 0.0551], ["Ga", 0.665, 0.1665, 0.056], ["Ga", 0.8327, 0.5005, 0.0549], ["Ga", 0.9999, 0.833, 0.0548], ["Ga", 0.0022, 0.3351, 0.0558], ["N", 0.0, 0.5, 0.0684], ["N", 0.1667, 0.8333, 0.0684], ["N", 0.0, 0.0, 0.0684], ["N", 0.1667, 0.3333, 0.0684], ["N", 0.3333, 0.6667, 0.0684], ["N", 0.3333, 0.1667, 0.0684], ["N", 0.5, 0.5, 0.0684], ["N", 0.6667, 0.8333, 0.0684], ["N", 0.5, 0.0, 0.0684], ["N", 0.6667, 0.3333, 0.0684], ["N", 0.8333, 0.6667, 0.0684], ["N", 0.8333, 0.1667, 0.0684], ["Ga", 0.0, 0.5, 0.1098], ["Ga", 0.1667, 0.8333, 0.1098], ["Ga", 0.0, 0.0, 0.1098], ["Ga", 0.1667, 0.3333, 0.1098], ["Ga", 0.3333, 0.6667, 0.1098], ["Ga", 0.3333, 0.1667, 0.1098], ["Ga", 0.5, 0.5, 0.1098], ["Ga", 0.6667, 0.8333, 0.1098], ["Ga", 0.5, 0.0, 0.1098], ["Ga", 0.6667, 0.3333, 0.1098], ["Ga", 0.8333, 0.6667, 0.1098], ["Ga", 0.8333, 0.1667, 0.1098], ["N", 0.1667, 0.6667, 0.1234], ["N", 0.3333, 1.0, 0.1234], ["N", 0.1667, 0.1667, 0.1234], ["N", 0.3333, 0.5, 0.1234], ["N", 0.5, 0.8333, 0.1234], ["N", 0.5, 0.3333, 0.1234], ["N", 0.6667, 0.6667, 0.1234], ["N", 0.8333, 1.0, 0.1234], ["N", 0.6667, 0.1667, 0.1234], ["N", 0.8333, 0.5, 0.1234], ["N", 0.0, 0.8333, 0.1234], ["N", 1.0, 0.3333, 0.1234], ["Ga", 0.1667, 0.6667, 0.1647], ["Ga", 0.3333, 1.0, 0.1647], ["Ga", 0.1667, 0.1667, 0.1647], ["Ga", 0.3333, 0.5, 0.1647], ["Ga", 0.5, 0.8333, 0.1647], ["Ga", 0.5, 0.3333, 0.1647], ["Ga", 0.6667, 0.6667, 0.1647], ["Ga", 0.8333, 1.0, 0.1647], ["Ga", 0.6667, 0.1667, 0.1647], ["Ga", 0.8333, 0.5, 0.1647], ["Ga", 0.0, 0.8333, 0.1647], ["Ga", 1.0, 0.3333, 0.1647], ["N", 0.0, 0.5, 0.1783], ["N", 0.1667, 0.8333, 0.1783], ["N", 0.0, 0.0, 0.1783], ["N", 0.1667, 0.3333, 0.1783], ["N", 0.3333, 0.6667, 0.1783], ["N", 0.3333, 0.1667, 0.1783], ["N", 0.5, 0.5, 0.1783], ["N", 0.6667, 0.8333, 0.1783], ["N", 0.5, 0.0, 0.1783], ["N", 0.6667, 0.3333, 0.1783], ["N", 0.8333, 0.6667, 0.1783], ["N", 0.8333, 0.1667, 0.1783], ["Ga", 0.0, 0.5, 0.2197], ["Ga", 0.1667, 0.8333, 0.2197], ["Ga", 0.0, 0.0, 0.2197], ["Ga", 0.1667, 0.3333, 0.2197], ["Ga", 0.3333, 0.6667, 0.2197], ["Ga", 0.3333, 0.1667, 0.2197], ["Ga", 0.5, 0.5, 0.2197], ["Ga", 0.6667, 0.8333, 0.2197], ["Ga", 0.5, 0.0, 0.2197], ["Ga", 0.6667, 0.3333, 0.2197], ["Ga", 0.8333, 0.6667, 0.2197], ["Ga", 0.8333, 0.1667, 0.2197], ["N", 0.1667, 0.6667, 0.2332], ["N", 0.3333, 1.0, 0.2332], ["N", 0.1667, 0.1667, 0.2332], ["N", 0.3333, 0.5, 0.2332], ["N", 0.5, 0.8333, 0.2332], ["N", 0.5, 0.3333, 0.2332], ["N", 0.6667, 0.6667, 0.2332], ["N", 0.8333, 1.0, 0.2332], ["N", 0.6667, 0.1667, 0.2332], ["N", 0.8333, 0.5, 0.2332], ["N", 0.0, 0.8333, 0.2332], ["N", 1.0, 0.3333, 0.2332], ["H", 0.3333, 1.0, 0.2548], ["H", 0.1667, 0.1667, 0.2548], ["H", 0.3333, 0.5, 0.2548], ["H", 0.5, 0.8333, 0.2548], ["H", 0.6667, 0.6667, 0.2548], ["H", 0.6667, 0.1667, 0.2548], ["H", 0.8333, 0.5, 0.2548], ["H", 0.0, 0.8333, 0.2548], ["H", 1.0, 0.3333, 0.2548], ["O", 0.5595, 0.5606, 0.8547], ["In", 0.486, 0.8192, 0.9389], ["In", 0.1744, 0.6869, 0.6929], ["O", 0.6114, 0.8131, 0.8026], ["Hf", 0.354, 0.3852, 0.8165], ["O", 0.8815, 0.3824, 0.9093], ["O", 0.0856, 0.1133, 0.874], ["O", 0.8404, 0.345, 0.6788], ["O", 0.6227, 0.1111, 0.8442], ["O", 0.8416, 0.1663, 0.6336], ["O", 0.1496, 0.1995, 0.7403], ["O", 0.552, 0.2107, 0.9003], ["O", 0.6774, 0.8497, 0.8568], ["Hf", 0.4356, 0.1216, 0.8194], ["Hf", 0.2559, 0.8303, 0.8835], ["In", 0.6322, 0.996, 0.7752], ["In", 0.1747, 0.182, 0.6545], ["O", 0.6605, 0.683, 0.7458], ["In", 0.7228, 0.2055, 0.8841], ["In", 0.0419, 0.806, 0.8209], ["O", 0.2102, 0.9933, 0.8055], ["In", 0.2785, 0.1339, 0.8786], ["O", 0.3184, 0.5429, 0.8015], ["O", 0.8429, 0.6719, 0.9594], ["O", 0.1763, 0.0204, 0.6802], ["O", 0.5372, 0.3585, 0.7363], ["O", 0.1011, 0.6667, 0.9085], ["In", 0.8083, 0.4675, 0.9396], ["O", 0.0041, 0.4061, 0.8515], ["O", 0.1591, 0.7054, 0.7366], ["Hf", 0.2116, 0.1071, 0.7714], ["Hf", 0.04, 0.8647, 0.937], ["In", 0.1698, 0.5733, 0.8245], ["O", 0.3588, 0.8739, 0.691], ["O", 0.4924, 0.4987, 0.6317], ["O", 0.5238, 0.6796, 0.912], ["O", 0.0247, 0.9958, 0.9612], ["O", 0.3973, 0.2472, 0.791], ["O", 0.1711, 0.5015, 0.6874], ["In", 0.3976, 0.5753, 0.8776], ["In", 0.3411, 0.9943, 0.6578], ["In", 0.5521, 0.5388, 0.7132], ["O", 0.3302, 0.995, 0.8557], ["O", 0.9775, 0.4886, 0.9636], ["O", 0.1655, 0.2359, 0.7984], ["In", 0.0153, 0.3585, 0.6574], ["In", 0.627, 0.416, 0.7752], ["Hf", 0.6992, 0.7183, 0.828], ["O", 0.7539, 0.3969, 0.8578], ["O", 0.4665, 0.8124, 0.7528], ["O", 0.5123, 0.9981, 0.9621], ["O", 0.327, 0.0399, 0.7495], ["In", 0.0746, 0.2951, 0.8765], ["O", 0.6633, 0.8251, 0.6314], ["O", 0.5002, 0.1824, 0.6802], ["O", 0.2597, 0.4101, 0.8508], ["In", 0.5373, 0.8817, 0.7091], ["In", 0.3306, 0.3637, 0.9392], ["O", 0.5192, 0.514, 0.9598], ["O", 0.7044, 0.5312, 0.9111], ["In", 0.6764, 0.1751, 0.6582], ["O", 0.9899, 0.4997, 0.6321], ["O", 0.822, 0.1332, 0.7937], ["O", 0.5561, 0.5302, 0.7994], ["O", 0.3473, 0.7215, 0.8565], ["In", 0.4819, 0.1416, 0.94], ["O", 0.8583, 0.8321, 0.9142], ["In", 0.8122, 0.9801, 0.6568], ["In", 0.9492, 0.5336, 0.8768], ["In", 0.0183, 0.5389, 0.7599], ["In", 0.5338, 0.8919, 0.838], ["O", 0.8318, 0.5381, 0.7583], ["O", 0.6569, 0.3437, 0.6334], ["O", 0.5104, 0.026, 0.6327], ["O", 0.6142, 0.0735, 0.7363], ["O", 0.8788, 0.8858, 0.6871], ["O", 0.8436, 0.6735, 0.6328], ["In", 0.8599, 0.7379, 0.7559], ["In", 0.8399, 0.5157, 0.6591], ["O", 0.4195, 0.2677, 0.8452], ["In", 0.8747, 0.9504, 0.8776], ["O", 0.862, 0.1345, 0.8853], ["O", 0.3421, 0.1885, 0.9597], ["O", 0.6875, 0.0211, 0.6823], ["O", 0.3449, 0.1835, 0.633], ["In", 0.0412, 0.0288, 0.7114], ["O", 0.8894, 0.8066, 0.8501], ["O", 0.152, 0.8216, 0.9624], ["O", 0.0547, 0.2086, 0.6868], ["O", 0.6567, 0.8186, 0.9603], ["O", 0.6552, 0.3072, 0.9626], ["O", 0.0929, 0.7005, 0.8517], ["O", 0.8501, 0.733, 0.7998], ["O", 0.6324, 0.2657, 0.8005], ["In", 0.5802, 0.4023, 0.877], ["O", 0.1582, 0.333, 0.6321], ["O", 0.6566, 0.4983, 0.6812], ["O", 0.3707, 0.4987, 0.7379], ["O", 0.4232, 0.8934, 0.9063], ["O", 0.4531, 0.9561, 0.801], ["O", 0.3232, 0.6767, 0.6326], ["O", 0.3178, 0.6634, 0.9609], ["Hf", 0.2051, 0.379, 0.7139], ["O", 0.9962, 0.0073, 0.633], ["In", 0.5019, 0.1669, 0.7238], ["In", 0.0194, 0.2613, 0.776], ["Hf", 0.5011, 0.3575, 0.658], ["In", 0.1375, 0.5271, 0.9367], ["O", 0.19, 0.9543, 0.9062], ["In", 0.9988, 0.836, 0.6573], ["In", 0.809, 0.2906, 0.8215], ["O", 0.1675, 0.3579, 0.9612], ["O", 0.1716, 0.8583, 0.633], ["O", 0.025, 0.935, 0.7522], ["O", 0.9923, 0.4208, 0.7971], ["O", 0.5235, 0.6971, 0.6926], ["O", 0.1405, 0.7074, 0.7945], ["Hf", 0.6811, 0.6786, 0.933], ["In", 0.4802, 0.6441, 0.7708], ["O", 0.3532, 0.3571, 0.6851], ["In", 0.297, 0.8478, 0.7658], ["In", 0.4812, 0.6679, 0.6506], ["O", 0.3846, 0.3276, 0.9003], ["O", 0.2173, 0.4523, 0.9061], ["O", 0.0619, 0.3886, 0.7417], ["O", 0.9921, 0.6811, 0.6843]]}, "structure_after_r2scan": {"lattice_angstrom": [[9.567, 5.524, 0.0], [-9.567, 5.524, 0.0], [0.0, 0.0, 47.295]], "sites_fractional": [["Ga", 0.9995, 0.502, 0.5936], ["Ga", 0.167, 0.8344, 0.5938], ["Ga", 0.9993, 0.0002, 0.5927], ["Ga", 0.167, 0.3364, 0.5931], ["Ga", 0.3296, 0.6686, 0.5942], ["Ga", 0.3348, 0.167, 0.5926], ["Ga", 0.4987, 0.5002, 0.592], ["Ga", 0.6652, 0.8323, 0.5923], ["Ga", 0.5018, 0.0013, 0.5936], ["Ga", 0.6671, 0.3352, 0.5933], ["Ga", 0.833, 0.6669, 0.5938], ["Ga", 0.8361, 0.168, 0.5935], ["N", 0.1648, 0.6684, 0.5797], ["N", 0.3345, 0.0009, 0.5798], ["N", 0.1674, 0.1676, 0.5801], ["N", 0.3328, 0.5022, 0.5796], ["N", 0.4992, 0.8345, 0.5797], ["N", 0.5002, 0.3336, 0.5794], ["N", 0.6667, 0.666, 0.5794], ["N", 0.8331, 0.0004, 0.5797], ["N", 0.6695, 0.1692, 0.5802], ["N", 0.8321, 0.5006, 0.5797], ["N", 0.9999, 0.8344, 0.5799], ["N", 0.0002, 0.3347, 0.5796], ["Ga", 0.1666, 0.6669, 0.5387], ["Ga", 0.3335, 0.9998, 0.5386], ["Ga", 0.1668, 0.167, 0.5386], ["Ga", 0.3331, 0.5007, 0.5385], ["Ga", 0.4995, 0.8333, 0.5387], ["Ga", 0.5003, 0.3334, 0.5383], ["Ga", 0.6672, 0.6666, 0.5384], ["Ga", 0.8333, 0.0002, 0.5384], ["Ga", 0.6671, 0.167, 0.5388], ["Ga", 0.8333, 0.5002, 0.5387], ["Ga", 0.0, 0.8332, 0.5387], ["Ga", 1.0, 0.3337, 0.5386], ["N", 0.0, 0.5, 0.5248], ["N", 0.1667, 0.8333, 0.5248], ["N", 0.0, 0.0, 0.5248], ["N", 0.1667, 0.3333, 0.5248], ["N", 0.3333, 0.6667, 0.5248], ["N", 0.3333, 0.1667, 0.5248], ["N", 0.5, 0.5, 0.5248], ["N", 0.6667, 0.8333, 0.5248], ["N", 0.5, 0.0, 0.5248], ["N", 0.6667, 0.3333, 0.5248], ["N", 0.8333, 0.6667, 0.5248], ["N", 0.8333, 0.1667, 0.5248], ["Ga", 0.0, 0.5, 0.4834], ["Ga", 0.1667, 0.8333, 0.4834], ["Ga", 0.0, 0.0, 0.4834], ["Ga", 0.1667, 0.3333, 0.4834], ["Ga", 0.3333, 0.6667, 0.4834], ["Ga", 0.3333, 0.1667, 0.4834], ["Ga", 0.5, 0.5, 0.4834], ["Ga", 0.6667, 0.8333, 0.4834], ["Ga", 0.5, 0.0, 0.4834], ["Ga", 0.6667, 0.3333, 0.4834], ["Ga", 0.8333, 0.6667, 0.4834], ["Ga", 0.8333, 0.1667, 0.4834], ["N", 0.1667, 0.6667, 0.4699], ["N", 0.3333, 1.0, 0.4699], ["N", 0.1667, 0.1667, 0.4699], ["N", 0.3333, 0.5, 0.4699], ["N", 0.5, 0.8333, 0.4699], ["N", 0.5, 0.3333, 0.4699], ["N", 0.6667, 0.6667, 0.4699], ["N", 0.8333, 1.0, 0.4699], ["N", 0.6667, 0.1667, 0.4699], ["N", 0.8333, 0.5, 0.4699], ["N", 0.0, 0.8333, 0.4699], ["N", 1.0, 0.3333, 0.4699], ["Ga", 0.1667, 0.6667, 0.4285], ["Ga", 0.3333, 1.0, 0.4285], ["Ga", 0.1667, 0.1667, 0.4285], ["Ga", 0.3333, 0.5, 0.4285], ["Ga", 0.5, 0.8333, 0.4285], ["Ga", 0.5, 0.3333, 0.4285], ["Ga", 0.6667, 0.6667, 0.4285], ["Ga", 0.8333, 1.0, 0.4285], ["Ga", 0.6667, 0.1667, 0.4285], ["Ga", 0.8333, 0.5, 0.4285], ["Ga", 0.0, 0.8333, 0.4285], ["Ga", 1.0, 0.3333, 0.4285], ["N", 0.0, 0.5, 0.415], ["N", 0.1667, 0.8333, 0.415], ["N", 0.0, 0.0, 0.415], ["N", 0.1667, 0.3333, 0.415], ["N", 0.3333, 0.6667, 0.415], ["N", 0.3333, 0.1667, 0.415], ["N", 0.5, 0.5, 0.415], ["N", 0.6667, 0.8333, 0.415], ["N", 0.5, 0.0, 0.415], ["N", 0.6667, 0.3333, 0.415], ["N", 0.8333, 0.6667, 0.415], ["N", 0.8333, 0.1667, 0.415], ["Ga", 0.0, 0.5, 0.3736], ["Ga", 0.1667, 0.8333, 0.3736], ["Ga", 0.0, 0.0, 0.3736], ["Ga", 0.1667, 0.3333, 0.3736], ["Ga", 0.3333, 0.6667, 0.3736], ["Ga", 0.3333, 0.1667, 0.3736], ["Ga", 0.5, 0.5, 0.3736], ["Ga", 0.6667, 0.8333, 0.3736], ["Ga", 0.5, 0.0, 0.3736], ["Ga", 0.6667, 0.3333, 0.3736], ["Ga", 0.8333, 0.6667, 0.3736], ["Ga", 0.8333, 0.1667, 0.3736], ["N", 0.1667, 0.6667, 0.3601], ["N", 0.3333, 1.0, 0.3601], ["N", 0.1667, 0.1667, 0.3601], ["N", 0.3333, 0.5, 0.3601], ["N", 0.5, 0.8333, 0.3601], ["N", 0.5, 0.3333, 0.3601], ["N", 0.6667, 0.6667, 0.3601], ["N", 0.8333, 1.0, 0.3601], ["N", 0.6667, 0.1667, 0.3601], ["N", 0.8333, 0.5, 0.3601], ["N", 0.0, 0.8333, 0.3601], ["N", 1.0, 0.3333, 0.3601], ["H", 0.3333, 1.0, 0.3385], ["H", 0.1667, 0.1667, 0.3385], ["H", 0.3333, 0.5, 0.3385], ["H", 0.5, 0.8333, 0.3385], ["H", 0.6667, 0.6667, 0.3385], ["H", 0.6667, 0.1667, 0.3385], ["H", 0.8333, 0.5, 0.3385], ["H", 0.0, 0.8333, 0.3385], ["H", 1.0, 0.3333, 0.3385], ["Ga", 0.9982, 0.5006, 0.0015], ["Ga", 0.1662, 0.8302, 0.9998], ["Ga", 0.0053, 0.0006, 0.9988], ["Ga", 0.1674, 0.3344, 0.9998], ["Ga", 0.3304, 0.6627, 0.9996], ["Ga", 0.3318, 0.1669, 0.9992], ["Ga", 0.5031, 0.5007, 0.999], ["Ga", 0.6656, 0.8301, 0.9987], ["Ga", 0.4986, 0.9956, 0.9999], ["Ga", 0.6631, 0.3305, 0.001], ["Ga", 0.8372, 0.6683, 0.9995], ["Ga", 0.8334, 0.1664, 0.0069], ["N", 0.1665, 0.6644, 0.0142], ["N", 0.334, 0.0004, 0.0129], ["N", 0.167, 0.168, 0.0134], ["N", 0.336, 0.4997, 0.0134], ["N", 0.4997, 0.8302, 0.0131], ["N", 0.4985, 0.3327, 0.0137], ["N", 0.6697, 0.667, 0.013], ["N", 0.8342, 0.9981, 0.0124], ["N", 0.665, 0.1636, 0.0143], ["N", 0.8302, 0.4988, 0.0137], ["N", 0.0003, 0.8332, 0.014], ["N", 0.0005, 0.3333, 0.0143], ["Ga", 0.1674, 0.6672, 0.055], ["Ga", 0.333, 0.0003, 0.0544], ["Ga", 0.167, 0.1668, 0.0545], ["Ga", 0.3344, 0.5004, 0.0545], ["Ga", 0.4997, 0.8325, 0.0545], ["Ga", 0.499, 0.3335, 0.0547], ["Ga", 0.667, 0.6662, 0.0543], ["Ga", 0.8336, 0.9975, 0.055], ["Ga", 0.6647, 0.1662, 0.0558], ["Ga", 0.8327, 0.5005, 0.0549], ["Ga", 1.0, 0.833, 0.0547], ["Ga", 0.0021, 0.335, 0.0558], ["N", 0.0, 0.5, 0.0684], ["N", 0.1667, 0.8333, 0.0684], ["N", 0.0, 0.0, 0.0684], ["N", 0.1667, 0.3333, 0.0684], ["N", 0.3333, 0.6667, 0.0684], ["N", 0.3333, 0.1667, 0.0684], ["N", 0.5, 0.5, 0.0684], ["N", 0.6667, 0.8333, 0.0684], ["N", 0.5, 0.0, 0.0684], ["N", 0.6667, 0.3333, 0.0684], ["N", 0.8333, 0.6667, 0.0684], ["N", 0.8333, 0.1667, 0.0684], ["Ga", 0.0, 0.5, 0.1098], ["Ga", 0.1667, 0.8333, 0.1098], ["Ga", 0.0, 0.0, 0.1098], ["Ga", 0.1667, 0.3333, 0.1098], ["Ga", 0.3333, 0.6667, 0.1098], ["Ga", 0.3333, 0.1667, 0.1098], ["Ga", 0.5, 0.5, 0.1098], ["Ga", 0.6667, 0.8333, 0.1098], ["Ga", 0.5, 0.0, 0.1098], ["Ga", 0.6667, 0.3333, 0.1098], ["Ga", 0.8333, 0.6667, 0.1098], ["Ga", 0.8333, 0.1667, 0.1098], ["N", 0.1667, 0.6667, 0.1234], ["N", 0.3333, 1.0, 0.1234], ["N", 0.1667, 0.1667, 0.1234], ["N", 0.3333, 0.5, 0.1234], ["N", 0.5, 0.8333, 0.1234], ["N", 0.5, 0.3333, 0.1234], ["N", 0.6667, 0.6667, 0.1234], ["N", 0.8333, 1.0, 0.1234], ["N", 0.6667, 0.1667, 0.1234], ["N", 0.8333, 0.5, 0.1234], ["N", 0.0, 0.8333, 0.1234], ["N", 1.0, 0.3333, 0.1234], ["Ga", 0.1667, 0.6667, 0.1647], ["Ga", 0.3333, 1.0, 0.1647], ["Ga", 0.1667, 0.1667, 0.1647], ["Ga", 0.3333, 0.5, 0.1647], ["Ga", 0.5, 0.8333, 0.1647], ["Ga", 0.5, 0.3333, 0.1647], ["Ga", 0.6667, 0.6667, 0.1647], ["Ga", 0.8333, 1.0, 0.1647], ["Ga", 0.6667, 0.1667, 0.1647], ["Ga", 0.8333, 0.5, 0.1647], ["Ga", 0.0, 0.8333, 0.1647], ["Ga", 1.0, 0.3333, 0.1647], ["N", 0.0, 0.5, 0.1783], ["N", 0.1667, 0.8333, 0.1783], ["N", 0.0, 0.0, 0.1783], ["N", 0.1667, 0.3333, 0.1783], ["N", 0.3333, 0.6667, 0.1783], ["N", 0.3333, 0.1667, 0.1783], ["N", 0.5, 0.5, 0.1783], ["N", 0.6667, 0.8333, 0.1783], ["N", 0.5, 0.0, 0.1783], ["N", 0.6667, 0.3333, 0.1783], ["N", 0.8333, 0.6667, 0.1783], ["N", 0.8333, 0.1667, 0.1783], ["Ga", 0.0, 0.5, 0.2197], ["Ga", 0.1667, 0.8333, 0.2197], ["Ga", 0.0, 0.0, 0.2197], ["Ga", 0.1667, 0.3333, 0.2197], ["Ga", 0.3333, 0.6667, 0.2197], ["Ga", 0.3333, 0.1667, 0.2197], ["Ga", 0.5, 0.5, 0.2197], ["Ga", 0.6667, 0.8333, 0.2197], ["Ga", 0.5, 0.0, 0.2197], ["Ga", 0.6667, 0.3333, 0.2197], ["Ga", 0.8333, 0.6667, 0.2197], ["Ga", 0.8333, 0.1667, 0.2197], ["N", 0.1667, 0.6667, 0.2332], ["N", 0.3333, 1.0, 0.2332], ["N", 0.1667, 0.1667, 0.2332], ["N", 0.3333, 0.5, 0.2332], ["N", 0.5, 0.8333, 0.2332], ["N", 0.5, 0.3333, 0.2332], ["N", 0.6667, 0.6667, 0.2332], ["N", 0.8333, 1.0, 0.2332], ["N", 0.6667, 0.1667, 0.2332], ["N", 0.8333, 0.5, 0.2332], ["N", 0.0, 0.8333, 0.2332], ["N", 1.0, 0.3333, 0.2332], ["H", 0.3333, 1.0, 0.2548], ["H", 0.1667, 0.1667, 0.2548], ["H", 0.3333, 0.5, 0.2548], ["H", 0.5, 0.8333, 0.2548], ["H", 0.6667, 0.6667, 0.2548], ["H", 0.6667, 0.1667, 0.2548], ["H", 0.8333, 0.5, 0.2548], ["H", 0.0, 0.8333, 0.2548], ["H", 1.0, 0.3333, 0.2548], ["O", 0.5565, 0.5432, 0.8541], ["In", 0.4867, 0.8149, 0.9384], ["In", 0.173, 0.6787, 0.6927], ["O", 0.6119, 0.7989, 0.8023], ["Hf", 0.3557, 0.3713, 0.8168], ["O", 0.8732, 0.3652, 0.9095], ["O", 0.0859, 0.0974, 0.8738], ["O", 0.8384, 0.3376, 0.6785], ["O", 0.6215, 0.0949, 0.8441], ["O", 0.8406, 0.1611, 0.6332], ["O", 0.1467, 0.1873, 0.7404], ["O", 0.5478, 0.192, 0.8997], ["O", 0.6747, 0.8324, 0.8566], ["Hf", 0.4333, 0.1054, 0.8191], ["Hf", 0.2543, 0.8128, 0.8831], ["In", 0.6307, 0.9844, 0.7748], ["In", 0.1739, 0.1756, 0.6543], ["O", 0.6605, 0.6742, 0.7456], ["In", 0.7194, 0.1872, 0.8845], ["In", 0.0421, 0.7919, 0.8209], ["O", 0.2093, 0.9779, 0.8046], ["In", 0.2778, 0.1157, 0.8789], ["O", 0.3179, 0.5276, 0.8016], ["O", 0.8442, 0.6693, 0.9593], ["O", 0.175, 0.0126, 0.68], ["O", 0.5361, 0.3471, 0.7361], ["O", 0.1106, 0.6424, 0.9069], ["In", 0.8123, 0.4632, 0.9395], ["O", 0.0047, 0.3888, 0.8514], ["O", 0.155, 0.6946, 0.7364], ["Hf", 0.2104, 0.0938, 0.7709], ["Hf", 0.0352, 0.8612, 0.9376], ["In", 0.1684, 0.5582, 0.8242], ["O", 0.3579, 0.8656, 0.6908], ["O", 0.4911, 0.4922, 0.6314], ["O", 0.5218, 0.668, 0.9116], ["O", 0.0223, 0.9962, 0.9608], ["O", 0.3974, 0.233, 0.791], ["O", 0.1703, 0.4929, 0.6876], ["In", 0.3978, 0.5643, 0.8771], ["In", 0.3396, 0.9866, 0.6575], ["In", 0.5499, 0.5283, 0.7132], ["O", 0.3244, 0.976, 0.8548], ["O", 0.98, 0.4843, 0.9633], ["O", 0.1666, 0.2232, 0.7983], ["In", 0.0136, 0.3521, 0.6571], ["In", 0.6269, 0.4007, 0.775], ["Hf", 0.6979, 0.7026, 0.8275], ["O", 0.7523, 0.3805, 0.8575], ["O", 0.4649, 0.8004, 0.7525], ["O", 0.5092, 0.9946, 0.961], ["O", 0.3272, 0.0289, 0.7492], ["In", 0.0764, 0.2795, 0.8766], ["O", 0.6628, 0.8207, 0.6311], ["O", 0.4985, 0.1745, 0.6797], ["O", 0.2608, 0.3946, 0.8511], ["In", 0.5361, 0.8717, 0.7088], ["In", 0.3283, 0.3556, 0.9389], ["O", 0.5171, 0.5069, 0.9598], ["O", 0.7017, 0.5205, 0.9111], ["In", 0.6747, 0.1682, 0.6577], ["O", 0.9882, 0.4935, 0.6319], ["O", 0.8215, 0.1188, 0.7931], ["O", 0.5561, 0.5159, 0.799], ["O", 0.3435, 0.7046, 0.8553], ["In", 0.4831, 0.1454, 0.9402], ["O", 0.855, 0.8211, 0.914], ["In", 0.8131, 0.9758, 0.6564], ["In", 0.9483, 0.514, 0.8765], ["In", 0.0169, 0.5265, 0.76], ["In", 0.5323, 0.8762, 0.8378], ["O", 0.8295, 0.5228, 0.7571], ["O", 0.6555, 0.3387, 0.633], ["O", 0.5087, 0.0215, 0.6322], ["O", 0.6131, 0.0629, 0.7361], ["O", 0.8766, 0.8782, 0.6866], ["O", 0.8427, 0.6678, 0.6325], ["In", 0.8589, 0.7239, 0.7557], ["In", 0.8381, 0.509, 0.6589], ["O", 0.4185, 0.2509, 0.8454], ["In", 0.8734, 0.9367, 0.8771], ["O", 0.8617, 0.1205, 0.8845], ["O", 0.3382, 0.1825, 0.96], ["O", 0.6828, 0.011, 0.6816], ["O", 0.344, 0.1784, 0.6326], ["In", 0.0387, 0.018, 0.7112], ["O", 0.8892, 0.7968, 0.8491], ["O", 0.1489, 0.8166, 0.9621], ["O", 0.0521, 0.1989, 0.6869], ["O", 0.6566, 0.8137, 0.9598], ["O", 0.6548, 0.307, 0.9626], ["O", 0.0889, 0.6833, 0.8516], ["O", 0.8486, 0.7128, 0.7997], ["O", 0.6314, 0.2481, 0.7999], ["In", 0.5792, 0.3869, 0.8773], ["O", 0.1567, 0.3267, 0.6319], ["O", 0.6548, 0.491, 0.681], ["O", 0.3688, 0.4871, 0.7379], ["O", 0.4284, 0.8785, 0.9036], ["O", 0.4515, 0.9415, 0.8008], ["O", 0.3234, 0.6711, 0.6325], ["O", 0.3203, 0.6591, 0.9607], ["Hf", 0.2029, 0.3691, 0.7136], ["O", 0.9959, 0.002, 0.6327], ["In", 0.5012, 0.1561, 0.723], ["In", 0.0208, 0.2492, 0.776], ["Hf", 0.4998, 0.3512, 0.6574], ["In", 0.1415, 0.5145, 0.9373], ["O", 0.1825, 0.9321, 0.9056], ["In", 0.9982, 0.8298, 0.6568], ["In", 0.8069, 0.2728, 0.8214], ["O", 0.1663, 0.3515, 0.9614], ["O", 0.1708, 0.8534, 0.6325], ["O", 0.0242, 0.9217, 0.752], ["O", 0.9898, 0.4061, 0.7971], ["O", 0.5196, 0.6863, 0.6927], ["O", 0.1403, 0.6927, 0.7942], ["Hf", 0.6773, 0.6683, 0.9331], ["In", 0.4795, 0.6321, 0.7706], ["O", 0.3503, 0.348, 0.6849], ["In", 0.2954, 0.8353, 0.7654], ["In", 0.4819, 0.6625, 0.6504], ["O", 0.3854, 0.3064, 0.9015], ["O", 0.2204, 0.4355, 0.9065], ["O", 0.0604, 0.3774, 0.7418], ["O", 0.9922, 0.6747, 0.6836]]}, "definitions": "The barrier for holes is the channel's valence edge less the insulator's, and that for electrons is the insulator's conduction edge less the channel's. By our own rule, the glass's valence edge passes over one filled level for every 20 anions, which in oxides usually puts it 0.2 to 0.7 eV under the highest, and with nitrogen can put it further. Its conduction edge passes over up to as many empty levels that are spread over fewer than ten atoms.", "run_times": ["r²SCAN and HSE06 on the channel's crystal (4 atoms): 11 s on 16 vCPUs (Intel Xeon).", "melt, quench and vibrations of the glass with PET-MAD, 6 runs (117 atoms): 931 to 2,139 s each on 4 vCPUs (AMD EPYC, Intel Xeon).", "r²SCAN relaxation of the glass in the DFT code, 6 runs (117 atoms): 132 to 347 s each on 16 vCPUs (AMD EPYC, Intel Xeon).", "levels of the glass in the DFT code, once with HSE06 and twice with dielectric-dependent PBE0, 6 runs (117 atoms): 385 to 1,039 s each on 16 vCPUs (AMD EPYC, Intel Xeon).", "melt and quench of the insulator on the channel with PET-MAD, 10 runs (294 atoms): 788 to 3,379 s each on 16 vCPUs (AMD EPYC, Intel Xeon).", "r²SCAN relaxation of the stack in the DFT code, 10 runs (384 atoms): 342 to 1,810 s each on 16 vCPUs (AMD EPYC, Intel Xeon)."]}